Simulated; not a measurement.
{"material": "amorphous SiO₂/largely crystalline HfO₂ with an oxide layer of 75% Tc and 25% Te", "family": "dipole layers between amorphous silica and largely crystalline hafnia", "design": {"dopant": "Te", "codopant": "Tc", "share": 75}, "added_cations_1e14_per_cm2": {"Tc": 5.44, "Te": 1.81}, "method": "Learned potentials made this structure. NEP89 quenched the two films, and PET-MAD relaxed them, and then, with every mass set to 25 u, melted the middle of the stack at 5000 K, held it at 3200 K for 4.5 ps, cooled it to 1400 K in 9 ps and then to 100 K, and relaxed it. r²SCAN at 500 eV (PAW, Γ point, dipole correction) then relaxed it for up to 12 steps, towards 0.12 eV/Å. Atoms tagged 0 stayed where the potentials put them, and those tagged 2 moved as one body. The undoped stacks' and crystalline oxides' values were calculated beforehand in the DFT code, with the same PAW files. A threshold shift is the vacuum step of a blank, which is the same stack with a layer of HfO₂, less this stack's. In trials with Tc alone, no chain of bonds joined the silica to the hafnia in 8 of 11 cells. The shift of such a cell is that of two separate faces with the oxide between them, and not of a bonded gate stack.", "check_against_measurements": "This method missed its check: for six elements, differences between mean shifts were 0.32 V off, where 0.25 was allowed and predicting no change gives 0.44. That supports a large change's direction, and not its size. The other quantities are unchecked. No measured shift was compared for Tc. No measured shift was compared for Te.", "limits": "There is no silicon channel, gate metal or fixed charge, and the layer was put at the interface by hand. The potentials have no explicit long-range electrostatics. PET-MAD's energies favour large dipoles more than r²SCAN's do, so it probably exaggerates differences between layers. The slab's free faces can set its gap. The melt's height is fixed by an assumed volume for each oxide, which the added thickness mostly repeats.", "note": "This is one small glass. Its step scatters from glass to glass by 0.6 to 1.2 V, depending on the layer, so only the mean of many is a prediction. A state's shares are as the DFT code divides it among the atoms, and another division would give other shares.", "zero_of_the_shifts": "The blank only adds HfO₂ to HfO₂, which should shift nothing, yet its vacuum step lies 0.26 ± 0.05 V from that of the stack with no layer, for an unknown cause. So the zero of these shifts is unsure by about that much, and those from the blank were mostly more negative than the measured ones.", "r2SCAN": {"vacuum_step_hafnia_less_silica_eV": -1.005, "slab_gap_eV": 2.027, "highest_filled_state_shares": {"Si": 0.0, "O": 0.84, "Hf": 0.04, "Tc": 0.0, "Te": 0.12}, "lowest_empty_state_shares": {"Si": 0.01, "O": 0.45, "Hf": 0.03, "Tc": 0.51, "Te": 0.0}, "threshold_shift_V": 0.044, "largest_force_left_eV_per_angstrom": 0.428, "dopants": {"Tc": {"effective_coordination_number": 3.89, "oxygen_bond_angstrom": 1.719, "share_of_its_oxygens_on_Si": 0.16, "share_of_its_oxygens_on_Hf": 0.28}, "Te": {"effective_coordination_number": 3.38, "oxygen_bond_angstrom": 1.951, "share_of_its_oxygens_on_Si": 0.0, "share_of_its_oxygens_on_Hf": 1.0}}, "Si_O_Si_bridges": 46, "oxygens_on_one_Si": 4, "O_O_bonds": 0}, "structure_from_the_learned_potentials": {"cell_angstrom": [10.5, 10.5, 32.0], "elements": "Si O Si O O Si Si O Si O O O O Si O Si O O O O Si O Si O O Si Si Si O O O O Si O O Si O O O Si O O O Si O Si O O O O O O O Si Si O O O O O O O Si Si Si O Si O O Si O O Hf Hf Hf Hf Hf O O O Hf Hf O Hf Hf O O O O O O Hf O O O O O O Hf Hf O Hf O O O O O O Hf O O O Hf O Hf O Hf Hf O O O O O Hf O Hf O O O O O Hf Hf O Hf Hf O O O O O O O O O O O Tc O Tc O O O O O O O O O O Te O Tc Tc O Te O Tc O O O O O O Tc O O", "tags": "111100101001000000000101111000010101001010100010101100110001111111110011222122222111221121121212111112121112121222121121221212121221122121112122111111111111111111111111111111111", "positions_angstrom": [[7.152, 4.734, 9.154], [4.279, 10.186, 11.202], [1.263, 1.209, 11.873], [1.016, 0.3, 13.206], [0.617, 8.298, 5.806], [5.634, 7.336, 8.487], [6.866, 2.426, 11.133], [6.863, 6.361, 8.937], [10.416, 9.841, 13.904], [8.092, 10.269, 7.883], [0.619, 5.64, 5.942], [4.991, 8.046, 9.773], [3.835, 1.949, 5.316], [0.667, 4.243, 6.772], [4.625, 6.351, 7.661], [8.202, 0.136, 6.288], [4.425, 3.103, 7.558], [7.179, 9.641, 5.476], [0.771, 4.534, 8.371], [8.822, 2.155, 8.517], [4.677, 1.736, 8.396], [6.341, 3.634, 10.09], [8.435, 2.931, 7.15], [1.188, 0.511, 10.409], [4.163, 6.122, 15.064], [2.235, 6.696, 11.722], [4.119, 1.301, 11.267], [1.352, 7.004, 6.402], [7.817, 1.752, 6.165], [5.42, 7.312, 5.315], [9.778, 3.491, 6.45], [10.277, 8.905, 10.139], [3.579, 0.453, 5.959], [9.815, 4.798, 12.216], [2.006, 3.444, 6.34], [3.81, 8.775, 10.589], [9.753, 10.49, 5.808], [1.272, 7.04, 8.036], [2.488, 8.936, 9.655], [5.799, 8.831, 5.881], [2.787, 1.743, 12.079], [2.869, 7.014, 5.854], [5.503, 1.913, 11.852], [7.788, 0.97, 8.931], [6.238, 1.427, 8.72], [0.658, 9.84, 6.304], [8.471, 4.74, 10.056], [2.009, 0.063, 5.749], [10.357, 6.284, 9.993], [0.725, 9.852, 7.913], [7.934, 2.973, 12.218], [9.741, 2.995, 14.104], [3.978, 0.544, 7.537], [3.627, 3.347, 6.162], [9.971, 8.203, 11.569], [7.729, 1.103, 10.553], [5.976, 8.555, 7.474], [4.214, 4.76, 5.563], [7.401, 4.099, 7.673], [0.854, 7.462, 12.071], [0.432, 8.501, 14.772], [3.885, 1.87, 9.777], [9.269, 5.721, 11.009], [1.132, 5.901, 9.15], [9.494, 3.235, 12.505], [3.427, 7.783, 11.815], [1.048, 9.679, 9.49], [8.727, 7.134, 11.579], [4.566, 9.791, 5.398], [4.319, 6.324, 6.058], [0.11, 2.341, 11.783], [2.316, 5.953, 10.252], [6.872, 4.449, 25.154], [9.46, 2.696, 26.252], [4.21, 9.698, 26.245], [10.381, 6.126, 22.63], [9.462, 9.695, 26.25], [8.313, 0.949, 26.678], [5.463, 6.196, 24.669], [2.742, 6.198, 24.864], [1.626, 4.449, 25.156], [5.473, 6.248, 22.473], [6.21, 4.442, 22.986], [10.241, 2.836, 22.585], [9.459, 6.194, 26.251], [5.504, 4.451, 26.628], [6.505, 6.606, 20.845], [1.319, 4.49, 22.985], [0.253, 7.95, 26.618], [1.205, 7.995, 18.954], [7.791, 0.941, 18.982], [1.626, 7.949, 25.148], [4.181, 7.966, 22.795], [8.312, 4.449, 26.68], [0.906, 0.303, 18.078], [0.253, 4.444, 26.626], [5.17, 1.496, 17.917], [1.353, 0.81, 23.084], [7.806, 8.058, 21.092], [2.626, 1.053, 21.499], [4.14, 0.922, 22.86], [6.875, 7.943, 25.15], [0.871, 6.073, 20.867], [2.739, 2.7, 24.868], [6.664, 0.92, 23.009], [2.529, 5.513, 12.784], [3.586, 3.014, 21.679], [0.215, 2.691, 24.67], [5.357, 2.625, 22.522], [7.994, 6.194, 24.858], [4.574, 6.723, 17.948], [5.46, 2.706, 24.669], [6.876, 0.948, 25.15], [2.739, 9.699, 24.857], [10.399, 9.843, 22.519], [5.502, 0.95, 26.617], [7.738, 1.014, 21.125], [5.269, 9.751, 22.553], [8.313, 7.941, 26.678], [9.101, 2.661, 20.707], [7.988, 2.7, 24.863], [3.063, 7.952, 26.675], [9.256, 1.039, 22.679], [4.21, 2.7, 26.254], [0.874, 4.158, 19.304], [1.624, 0.948, 25.15], [9.54, 9.312, 12.644], [3.062, 0.947, 26.676], [0.17, 3.602, 16.729], [0.212, 9.7, 24.664], [5.503, 7.949, 26.621], [10.404, 9.368, 19.27], [2.215, 4.339, 21.036], [3.062, 4.452, 26.685], [4.211, 6.199, 26.254], [0.19, 6.259, 18.852], [5.462, 9.694, 24.662], [9.226, 7.574, 19.604], [4.26, 4.193, 16.858], [3.55, 5.863, 21.761], [0.218, 6.194, 24.671], [0.586, 5.464, 14.77], [0.253, 0.943, 26.624], [7.986, 9.696, 24.868], [6.535, 9.856, 16.937], [6.275, 2.286, 20.859], [9.504, 10.355, 15.128], [3.591, 5.364, 17.852], [3.446, 9.746, 17.678], [2.629, 0.692, 17.891], [10.095, 7.101, 16.877], [8.547, 5.06, 15.681], [9.357, 7.893, 22.468], [3.828, 3.502, 14.29], [8.07, 7.993, 15.344], [1.449, 8.007, 22.898], [3.523, 4.631, 19.438], [9.238, 4.572, 22.601], [3.64, 9.705, 21.174], [2.746, 1.672, 16.537], [9.741, 3.188, 18.952], [5.439, 5.159, 12.816], [4.043, 5.072, 13.752], [10.005, 4.323, 15.33], [2.965, 1.468, 19.438], [2.8, 7.861, 21.443], [1.08, 10.05, 20.88], [6.722, 0.917, 17.532], [9.086, 9.849, 20.809], [1.919, 5.789, 17.5], [9.2, 9.433, 17.509], [9.007, 4.898, 18.773], [1.155, 2.556, 21.217], [6.571, 9.705, 20.986], [9.482, 8.524, 16.028], [6.679, 7.979, 23.014], [7.432, 1.918, 16.365]]}, "structure_after_r2SCAN": {"cell_angstrom": [10.5, 10.5, 32.0], "elements": "Si O Si O O Si Si O Si O O O O Si O Si O O O O Si O Si O O Si Si Si O O O O Si O O Si O O O Si O O O Si O Si O O O O O O O Si Si O O O O O O O Si Si Si O Si O O Si O O Hf Hf Hf Hf Hf O O O Hf Hf O Hf Hf O O O O O O Hf O O O O O O Hf Hf O Hf O O O O O O Hf O O O Hf O Hf O Hf Hf O O O O O Hf O Hf O O O O O Hf Hf O Hf Hf O O O O O O O O O O O Tc O Tc O O O O O O O O O O Te O Tc Tc O Te O Tc O O O O O O Tc O O", "tags": "111100101001000000000101111000010101001010100010101100110001111111110011222122222111221121121212111112121112121222121121221212121221122121112122111111111111111111111111111111111", "positions_angstrom": [[7.177, 4.739, 9.164], [4.316, 10.213, 11.208], [1.322, 1.196, 11.922], [1.246, 0.078, 13.101], [0.617, 8.298, 5.806], [5.634, 7.336, 8.487], [6.934, 2.439, 11.173], [6.863, 6.361, 8.937], [10.601, 9.837, 13.972], [8.092, 10.269, 7.883], [0.619, 5.64, 5.942], [4.974, 8.069, 9.749], [3.835, 1.949, 5.316], [0.667, 4.243, 6.772], [4.625, 6.351, 7.661], [8.202, 0.136, 6.288], [4.425, 3.103, 7.558], [7.179, 9.641, 5.476], [0.771, 4.534, 8.371], [8.822, 2.155, 8.517], [4.677, 1.736, 8.396], [6.406, 3.628, 10.111], [8.435, 2.931, 7.15], [1.154, 0.645, 10.388], [4.677, 6.784, 14.602], [2.294, 6.672, 11.744], [4.164, 1.33, 11.281], [1.352, 7.004, 6.402], [7.817, 1.752, 6.165], [5.42, 7.312, 5.315], [9.778, 3.491, 6.45], [10.319, 8.977, 10.27], [3.579, 0.453, 5.959], [9.948, 4.758, 12.126], [2.006, 3.444, 6.34], [3.817, 8.814, 10.59], [9.753, 10.49, 5.808], [1.272, 7.04, 8.036], [2.48, 9.022, 9.689], [5.799, 8.831, 5.881], [2.833, 1.785, 12.087], [2.869, 7.014, 5.854], [5.551, 1.933, 11.863], [7.788, 0.97, 8.931], [6.238, 1.427, 8.72], [0.658, 9.84, 6.304], [8.509, 4.776, 10.035], [2.009, 0.063, 5.749], [10.364, 6.349, 9.962], [0.725, 9.852, 7.913], [7.997, 2.982, 12.274], [9.587, 3.423, 14.331], [3.978, 0.544, 7.537], [3.627, 3.347, 6.162], [10.034, 8.196, 11.674], [7.757, 1.108, 10.554], [5.976, 8.555, 7.474], [4.214, 4.76, 5.563], [7.401, 4.099, 7.673], [0.911, 7.415, 12.119], [0.58, 8.691, 15.05], [3.908, 1.881, 9.786], [9.328, 5.726, 11.0], [1.14, 5.903, 9.154], [9.525, 3.302, 12.701], [3.457, 7.794, 11.793], [1.037, 9.758, 9.521], [8.798, 7.118, 11.638], [4.566, 9.791, 5.398], [4.319, 6.324, 6.058], [0.128, 2.25, 12.187], [2.31, 5.924, 10.275], [7.63, 5.525, 25.648], [10.218, 3.772, 26.747], [4.967, 10.774, 26.74], [11.157, 7.157, 23.119], [10.22, 10.771, 26.744], [9.071, 2.025, 27.172], [6.221, 7.272, 25.164], [3.499, 7.274, 25.359], [2.384, 5.525, 25.651], [6.219, 7.319, 22.964], [6.956, 5.524, 23.485], [11.036, 3.88, 23.068], [10.217, 7.27, 26.746], [6.261, 5.527, 27.123], [7.266, 7.664, 21.353], [2.103, 5.561, 23.448], [1.011, 9.026, 27.113], [1.829, 9.085, 19.309], [8.56, 1.892, 19.471], [2.384, 9.025, 25.643], [4.926, 9.026, 23.277], [9.069, 5.525, 27.175], [1.502, 1.574, 18.642], [1.01, 5.52, 27.121], [6.088, 2.875, 18.387], [2.108, 1.889, 23.559], [8.547, 9.128, 21.609], [3.388, 2.129, 21.992], [4.899, 2.02, 23.348], [7.633, 9.019, 25.645], [1.601, 7.122, 21.319], [3.496, 3.776, 25.363], [7.418, 1.995, 23.502], [2.738, 5.536, 12.826], [4.367, 4.096, 22.105], [0.972, 3.767, 25.165], [6.12, 3.711, 22.999], [8.751, 7.27, 25.353], [4.969, 8.092, 18.423], [6.218, 3.782, 25.164], [7.634, 2.024, 25.645], [3.496, 10.775, 25.352], [11.163, 10.89, 22.994], [6.26, 2.026, 27.112], [8.501, 2.074, 21.637], [6.016, 10.826, 23.059], [9.07, 9.017, 27.172], [9.885, 3.692, 21.188], [8.746, 3.776, 25.358], [3.82, 9.028, 27.17], [10.027, 2.098, 23.182], [4.967, 3.776, 26.749], [1.579, 5.194, 19.719], [2.381, 2.024, 25.645], [9.617, 9.227, 12.837], [3.82, 2.023, 27.171], [0.444, 4.392, 16.841], [0.969, 10.776, 25.159], [6.261, 9.025, 27.116], [11.074, 10.46, 19.7], [2.993, 5.409, 21.448], [3.82, 5.528, 27.18], [4.969, 7.275, 26.749], [0.83, 7.314, 19.319], [6.22, 10.77, 25.156], [9.911, 8.668, 20.071], [4.963, 5.696, 17.061], [4.309, 6.936, 22.202], [0.976, 7.27, 25.166], [0.499, 5.834, 14.569], [1.01, 2.019, 27.119], [8.743, 10.772, 25.363], [7.248, 11.198, 17.208], [7.078, 3.383, 21.357], [9.812, 10.68, 15.109], [4.194, 6.606, 18.242], [4.016, 11.142, 17.772], [3.208, 1.988, 18.347], [10.533, 7.875, 17.377], [8.684, 5.746, 15.904], [10.123, 8.925, 22.954], [4.45, 4.054, 14.57], [8.301, 8.748, 16.246], [2.219, 9.082, 23.376], [4.218, 5.74, 19.777], [10.015, 5.609, 23.107], [4.39, 10.774, 21.703], [3.273, 3.242, 17.239], [10.432, 4.253, 19.42], [5.652, 5.36, 12.464], [4.428, 5.444, 13.628], [10.016, 4.834, 15.474], [3.794, 2.475, 19.922], [3.551, 8.938, 21.924], [1.824, 11.086, 21.337], [7.561, 2.147, 17.996], [9.837, 10.903, 21.327], [2.496, 6.867, 17.904], [10.021, 10.395, 17.804], [9.682, 5.947, 19.338], [1.937, 3.629, 21.673], [7.317, 10.777, 21.503], [9.862, 9.232, 16.485], [7.426, 9.053, 23.513], [8.463, 3.19, 16.991]]}, "run_times": ["melt and quench of 2 cells with the learned potential PET-MAD, 64 runs (177 atoms): 2,347 to 5,969 s each on 4 vCPUs (AMD EPYC, Intel Xeon).", "r²SCAN relaxation, 125 runs (177 atoms): 145 to 1,381 s each on 16 vCPUs (AMD EPYC, Intel Xeon).", "HSE06 single point, 3 runs (177 atoms): 746 to 1,164 s each on 16 vCPUs (AMD EPYC)."]}